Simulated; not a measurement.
{"formula": "ZnAl2Se4", "space_group": "Fd-3m", "property": "large polarons", "method": {"name": "r²SCAN, by Fröhlich's model and Feynman's solution of it, from the band masses, the Born charges and the vibrations at Γ", "program": "dft", "known_error": "In our tests on six simple semiconductors and halides, the electrons' coupling lay within 20% of the value that follows from measurements in five (listed by Devreese, arXiv:cond-mat/0004497) and was half of it in CuCl (whose measured phonon we took from memory), and holes, edges of d or f bands and compounds of Pb, Bi or Po weren't tested."}, "notes": ["Spin–orbit coupling is left out. Where an edge is made of the levels of Se, other than s levels, it can change that carrier's mass severalfold, and the other values change with the mass.", "Masses are in electron masses, at the polar phonons' energy from each band edge, and α is the Fröhlich coupling. The model leaves out short-range forces, which can trap a carrier whatever its α.", "Here k is in the reciprocal vectors of the cell that is given.", "The remaining notes are on the crystal's structure and ground state.", "A real form can lie above another if it is made at high pressure or temperature. DFT can also misrank two forms, as r²SCAN puts rutile above anatase, and hcp Co above bcc.", "The gap in r²SCAN is typically 20 to 30% too narrow, by our tests."], "caution": "The crystal's structure or ground state is in some doubt; see the notes after the results.", "values": {"electron_frohlich_coupling": 0.641, "electron_polaron_binding_meV": 27, "electron_polaron_mass_m_e": 0.48, "hole_frohlich_coupling": 0.866, "hole_polaron_binding_meV": 36, "hole_polaron_mass_m_e": 0.64, "mean_longitudinal_polar_phonon_meV": 41}, "structure": {"origin_choice": 2, "cell": {"a": 10.592}, "sites": [["Zn", "8a", 0.125, 0.125, 0.125], ["Al", "16d", 0.5, 0.5, 0.5], ["Se", "32e", 0.259, 0.259, 0.259]], "relaxed_in": "r²SCAN", "starting_structure": "a calculated one from the Materials Project"}, "ground_state": {"method": "r²SCAN", "program": "dft", "energy_above_hull_meV_per_atom": 42, "magnetic_order": "none"}, "notes_on_the_results": {"notes": ["ε∞ is 7.05 and ε₀ is 12.0, and 1/ε∞ − 1/ε₀, as a mean over directions, is 0.0583. The longitudinal polar modes that screen most lie at about 45 meV.", "Electrons, at Γ: the conductivity mass is 0.43, and α uses ⟨√m⟩² = 0.36, over 4 bands. Summed over the polar modes, α is 0.64, and with a mean phonon of 41 meV the length √(ħ/2mω) is 16.0 Å. The polaron is bound by 26.7 meV, and its mass is 0.48. By direction and band, the masses run from about 0.13 to 0.86 or more, so one mass stands for them only roughly.", "Holes, at a point near k = (0.4, 0.4, 0): the conductivity mass is 0.52, and α uses ⟨√m⟩² = 0.66. Summed over the polar modes, α is 0.87, and with a mean phonon of 41 meV the length √(ħ/2mω) is 11.8 Å. The polaron is bound by 36.2 meV, and its mass is 0.64. With the band's anisotropy, the coupling is taken to add to the polaron's mass as α = 1.14 would in a round band. By direction and band, the masses run from about 0.23 to 2.1 or more, so one mass stands for them only roughly. Another valley at Γ, 0.06 eV further from the gap, is left out.", "The remaining notes are on the crystal's structure and ground state.", "The crystal lies 42 meV per atom above another structure of this formula, a measured one (COD 1537366) in space group I-4."]}, "run_times": {"this_property": ["r²SCAN DFPT Γ-point phonons, permittivity and Born charges with their ground state (14 atoms, 4×4×4 k-mesh, further k-points of its own for the field's response): 36 s on 16 vCPUs (AMD EPYC).", "r²SCAN single point with band energies, 3 runs (14 atoms, 3×3×3 k-mesh): from 7 s (bands at 2 k-points) to 22 s (bands at 49 k-points) on 4 vCPUs (AMD EPYC), summing to 37 s.", "r²SCAN single point with band energies (14 atoms, 3×3×3 k-mesh, bands at 106 k-points): 12 s on 16 vCPUs (AMD EPYC).", "Together these used 15 vCPU-minutes."]}}